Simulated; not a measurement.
{"formula": "CdSnGeAsP", "space_group": "P1", "property": "electronic permittivity and Born charges", "method": {"name": "HSE06 perturbation theory, with the ions held, on the structure from r²SCAN", "program": "dft", "known_error": "In our tests of HSE06 on 19 crystals without moments, the electronic permittivity was typically 2% from the measured one, and at worst 35% too low."}, "notes": ["HSE06, or a U, can also open a gap in a crystal that is really a metal, and an insulator's response then doesn't apply to it.", "The indices and the reflectance, at normal incidence, hold well below the gap and above the vibrations, and the polarisability is by Clausius and Mossotti's relation. A single permittivity is a mean over directions, and the single index and the reflectance follow from the mean electronic permittivity. The principal indices are listed lowest first, and the birefringence is their spread.", "Tensors have x along a and y in the plane of a and b, and a Born tensor is that of the atom at its site's listed position, with a row for each direction of the field.", "The structure's stability wasn't tested in HSE06."], "caution": "Some of these results are doubtful; see the notes after them.", "structure": {"cell": {"a": 3.906, "b": 5.083, "c": 6.59, "alpha": 112.63, "beta": 90.16, "gamma": 91.12}, "sites": [["Cd", "1a", 0, 0, 0], ["Sn", "1a", 0.7587, 0.5155, 0.3243], ["Ge", "1a", 0.255, 0.2262, 0.7184], ["As", "1a", 0.2666, 0.8696, 0.3354], ["P", "1a", 0.7656, 0.5148, 0.7161]], "relaxed_in": "r²SCAN", "starting_structure": "a calculated one from the Alexandria database"}, "values": {"electronic_permittivity": 16.3, "refractive_index": 4.04, "principal_refractive_indices": [3.855, 4.035, 4.225], "birefringence": 0.37, "reflectance_below_the_gap": 0.364, "electronic_polarisability_Å3_per_formula_unit": 24.1, "electronic_permittivity_tensor": [[15.5, 0.3, -0.7], [0.3, 17.8, 0.1], [-0.7, 0.1, 15.7]], "born_charges_e": [{"site": "Cd", "mean": 2.32, "tensor": [[1.45, 0.02, 0.05], [-0.03, 2.67, -0.02], [-0.11, -0.11, 2.84]]}, {"site": "Sn", "mean": 1.52, "tensor": [[1.87, -0.1, -0.11], [0.09, 1.54, -0.56], [0.37, -0.07, 1.14]]}, {"site": "Ge", "mean": 1.07, "tensor": [[1.58, 0.25, -0.23], [0.03, 0.59, 0.82], [0.25, 0.22, 1.05]]}, {"site": "As", "mean": -2.37, "tensor": [[-2.19, 0.1, 0.1], [0.08, -2.49, -0.49], [-0.32, -0.33, -2.45]]}, {"site": "P", "mean": -2.54, "tensor": [[-2.71, -0.28, 0.19], [-0.16, -2.32, 0.24], [-0.18, 0.28, -2.59]]}]}, "ground_state": {"method": "r²SCAN", "program": "dft", "energy_above_hull_meV_per_atom": 99, "magnetic_order": "none"}, "notes_on_the_results": {"notes": ["The DFT code puts the error of ε∞ from its k-points at 0.28, or 1.7% of its mean, which is within the 5% that we allow.", "The crystal has no gap in r²SCAN, and a separate run found one of 0.06 eV in HSE06. Band gap in HSE06, with spin–orbit coupling: none, or under 0.05 eV, against 0.06 eV without it.", "Where the gap without exact exchange is narrow or closed, as it is here, HSE06's electronic permittivity can be far off.", "The remaining notes are on the crystal's structure and ground state.", "The ground state's bands, in r²SCAN, touch or overlap only slightly, and that functional can close a real gap."]}, "run_times": {"this_property": ["HSE06 single point (5 atoms, 72 k-points): 16 s on 16 vCPUs (AMD EPYC).", "HSE06 DFPT permittivity and Born charges with their ground state (5 atoms, 72 k-points, 1,920-point k-mesh for the field's response in a reduced basis, 18-point k-mesh for the exact exchange in that response): 83 min on 32 vCPUs (AMD EPYC).", "Together these used 44 vCPU-hours."]}}